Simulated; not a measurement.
{"what": "Modifying a surface, as before an etch: added Br, on bare Al(110)", "coverage": "2 Br atoms in the cell, which is 2.2 per nm², or 1/4 for each (1×1) cell of the unreconstructed face", "series": "The coverage changes, through 1, 2, 4, 6, 8, 12 and 16 in the cell.", "method": "Plane-wave PAW DFT in our DFT code, with a smooth cutoff centred on 570 eV, a shifted 3×4 mesh, a dipole correction, and Gaussian smearing of 0.2 eV, extrapolated to zero. Slabs and gases were relaxed in r²SCAN+rVV10. RPBE and rev-vdW-DF2 are single points on the r²SCAN+rVV10 structures and lattice, and of those only rev-vdW-DF2 has dispersion. The cell keeps the untreated lattice, so a modified layer can be strained. Energies have no zero-point, thermal or spin–orbit terms, and none is a barrier. Each slab's energy had a search for lower electronic states, spin-polarised ones included. Each gas is the lowest of a few shapes, in each functional's own lowest spin, which needn't be the measured ground state.", "starting_surface": "Al₆₄, over 90.0 Å². The slab was cut from the bulk crystal, with 8 atomic layers. The lowest 3 are held at the bulk's places.", "search": "Basin hopping with short anneals, on the learned potentials PET-MAD-XS and PET-MAD-S (1.6), which have no spin, tried 6,599 structures, with the added atoms on the surface, in its bonds and beneath it. The lowest structures with other added elements were also tried here, first on a learned potential. The surface's own atoms could move, but none was added or lost. A structure didn't count if a molecule had come off, if two like added atoms had bonded, if one lay among the held atoms, or if it stood over 6 Å above the starting top. DFT calculated 16 of them and relaxed 9, with PET-MAD-S choosing the optimiser's steps. DFT ranked them without spin, apart from the few that had a search for lower states. The lowest in this cell needn't be the real surface's form, nor one that it can reach.", "known_errors": "This kind's check against measurements passed for structures, and missed for energies and levels. In r²SCAN+rVV10, 25 bond lengths of adatoms on metals, Si and Ge were off by a mean 1.3% (0.03 Å), and the commonest site was right in all 30 layers, though for I on Ni(100) the lowest structure was a rebuilt one, and not the measured overlayer. It overbound H, O, Cl and I on metals by a mean 12% of the bond to the free atom (0.41 eV in 14 cases, against a mark of 8%), and by 28% in the four with a halogen. On those 14, rev-vdW-DF2 erred by 12% and RPBE by 5%. They take the lowest calculated coverage, which can be below the measured one. In r²SCAN+rVV10, eight changes of a work function, ionisation energy or electron affinity were off by a mean 38% (0.51 eV, against a mark of 25%), and 11 of 12 measured signs were right. The largest error was 87% (2.6 eV), for O on diamond, where the search found a rebuilt layer that the real surface needn't have. Against nine measured enthalpies of reactions among main-group gases, the bare electronic energies were off by a mean 2% (0.16 eV) in r²SCAN+rVV10, 8% in RPBE, 5% in rev-vdW-DF2 and 2% in HSE06. Against four of tungsten's fluorides, which also lack spin–orbit coupling, r²SCAN+rVV10 overbound by a mean 7% (0.9 eV). Removal energies haven't been checked against measurements, and aren't etch rates. They can jump by several eV between coverages, with how well the hole heals. Of about 1,600 whose remaining atoms another calculation also reached, a fifth were over 10% lower with the rest in its lowest known form. RPBE's removal energies can be far below the others'. In one test each on Si, TiN and HfO₂, relaxing the slabs in RPBE at its own volume raised them by 1, 5 and 19% (up to 0.65 eV), which closed under a fifth of that difference. A second search, twice as hard and from another seed, ended over 0.05 eV a cell above or below the first in 3 of 78 plain overlayers, and in 33 of 76 rebuilt layers. Those 33 differed by a median 3% of the mean reaction energy (0.04 eV), and four by over 10%. On the same structures and one k-point, VASP differed from our DFT code by a mean 0.7% in both 173 reaction energies (0.01 eV) and 100 removal energies (0.03 eV).", "lowest_structure_in_r²SCAN+rVV10": "The added atoms lie on the surface, and break none of its back bonds.", "reaction_energies_eV (negative is downhill)": [{"reaction": "1/2 Br₂(g) → Br(surface)", "mean_from_the_starting_surface": {"r²SCAN+rVV10": -2.19, "RPBE": -1.77, "rev-vdW-DF2": -2.01}, "methods_on_its_sign": "they agree", "mean_from_1_to_2_in_the_cell": {"r²SCAN+rVV10": -2.18, "RPBE": -1.74, "rev-vdW-DF2": -2.0}}, {"reaction": "Br(g) → Br(surface)", "mean_from_the_starting_surface": {"r²SCAN+rVV10": -3.36, "RPBE": -2.89, "rev-vdW-DF2": -3.25}, "methods_on_its_sign": "they agree"}, {"reaction": "HBr(g) → Br(surface) + 1/2 H₂(g)", "mean_from_the_starting_surface": {"r²SCAN+rVV10": -1.67, "RPBE": -1.3, "rev-vdW-DF2": -1.57}, "methods_on_its_sign": "they agree"}], "taking_off_an_atom": {"about": "The energy to take one atom of the surface into the gas, alone or with ligands from within 5 Å. PET-MAD-S ranked up to 12 unlike atoms that have enough within that reach, mostly with only their own and the nearest others, and DFT relaxed what the easiest of those left behind. That had no further search, so each value is an upper bound on its reaction's energy in this cell. A lone atom was taken from a modified site. Bonds and moves are net changes, since a like atom can drop into the hole. Only these products were tried.", "from_this_surface": [{"leaves_as": "AlBr(g)", "its_unpaired_electrons_in_r²SCAN+rVV10": 0, "energy_eV": {"r²SCAN+rVV10": 2.61, "RPBE": 1.71, "rev-vdW-DF2": 2.09}, "methods_on_the_sign": "they agree", "bonds_cut": {"Al–Al": 7}, "its_ligands": "It had 1 of its 1 ligand already.", "atoms_tried": 8, "largest_move_of_the_rest_Å": 0.16}], "from_the_starting_surface": [{"leaves_as": "Al(g)", "its_unpaired_electrons_in_r²SCAN+rVV10": 1, "energy_eV": {"r²SCAN+rVV10": 3.92, "RPBE": 3.27, "rev-vdW-DF2": 3.48}, "methods_on_the_sign": "they agree", "bonds_cut": {"Al–Al": 7}, "atoms_tried": 3, "largest_move_of_the_rest_Å": 0.09}]}, "the_modified_layer": {"about": "All in r²SCAN+rVV10, as means over each group. For the surface's own atoms, two numbers are the values before and after the modification. Bonds are judged by distance. A back bond joins two of the starting surface's atoms, other than H and terminal groups, and counts as broken once it's 25% longer or another atom has gone into it. ICOHP (more negative for a stronger covalent bond, and not a bond energy) and the bond order ICOBI come from our DFT code's own, still provisional projection, and compare only between bonds of the same elements. Bader's charges are left out where their basins are in doubt. Löwdin's depend on the projection, and show only trends.", "added_atoms": [{"atoms": "2 Br, bonded to 1 Al", "height_over_those_Å": 2.3, "Bader_charge_e": -0.79, "Löwdin_charge_e": -0.21, "Br–Al": {"length_Å": 2.305, "ICOHP_eV": -6.15, "ICOBI": 0.85}}], "lowest_and_highest_added_atom_over_the_starting_top_Å": [2.43, 2.44], "mean_distance_to_the_nearest_like_added_atom_Å": {"Br": 4.71}, "the_surface's_atoms": [{"atoms": "2 Al, bonded to 1 Br of the added atoms", "rise_Å": 0.13, "Bader_charge_e": [-0.07, 0.74], "change_of_Löwdin_charge_e": 0.19, "back_bonds_an_atom": {"before": 7.0, "kept": 7.0}, "kept_back_bonds": {"to": "Al", "length_Å": [2.789, 2.846], "ICOHP_eV": [-2.21, -1.93], "ICOBI": [0.37, 0.293]}}], "broken_back_bonds_in_the_cell": 0}, "levels_eV": {"work_function_before_and_after": {"r²SCAN+rVV10": [4.18, 5.05], "RPBE": [4.03, 4.87], "rev-vdW-DF2": [4.26, 5.1]}, "its_change": {"r²SCAN+rVV10": 0.88, "RPBE": 0.85, "rev-vdW-DF2": 0.84}}, "other_structures": {"others_that_r²SCAN+rVV10_relaxed_to_within_0.01_to_0.2_eV_a_cell": 3, "some_with_other_sites_or_bonds (which needn't be the next lowest)": [{"r²SCAN+rVV10_energy_above_this_one_eV_a_cell": 0.03, "added_atoms": "2 Br bonded to 2 Al. Broken bonds of the surface's own: 0."}, {"r²SCAN+rVV10_energy_above_this_one_eV_a_cell": 0.55, "added_atoms": "1 Br bonded to 1 Al; 1 Br bonded to 2 Al. Broken bonds of the surface's own: 6. New ones: 4."}]}, "structure": {"about": "Relaxed in r²SCAN+rVV10, in Cartesian Å, and without its 40 deepest atoms.", "cell": [[11.281, 0.0, 0.0], [0.0, 7.977, 0.0], [0.0, 0.0, 29.0]], "added": ["Br 5.56 0.03 14.25", "Br 2.85 3.88 14.25"], "others": ["Al 5.68 0.00 11.95", "Al 2.81 3.97 11.95", "Al 2.76 0.00 11.79", "Al 8.47 3.99 11.79", "Al 5.70 3.98 11.79", "Al 11.28 0.01 11.79", "Al 8.54 0.00 11.77", "Al 11.21 3.98 11.77", "Al 4.23 5.98 10.58", "Al 4.23 1.98 10.56", "Al 1.40 5.95 10.51", "Al 7.06 6.01 10.51", "Al 7.06 1.97 10.50", "Al 1.40 2.02 10.50", "Al 9.87 5.98 10.43", "Al 9.87 2.00 10.43", "Al 2.84 3.99 9.06", "Al 5.63 7.97 9.05", "Al 5.66 3.99 9.04", "Al 2.80 7.97 9.04", "Al 0.01 7.97 9.01", "Al 8.46 3.99 9.01", "Al 8.47 7.98 9.00", "Al 11.27 3.99 9.00"]}, "run_times": ["r²SCAN+rVV10 relaxation of the starting surface in our DFT code, with other functionals' single points (64 atoms): 290 s on 16 vCPUs (AMD EPYC).", "r²SCAN+rVV10 relaxations of a gas in our DFT code, with other functionals' single points, 6 runs (1 to 2 atoms): 29 to 1,029 s each on 8 vCPUs (AMD EPYC, AMD EPYC 9755).", "relaxations with the treatment undone, on the learned potential PET-MAD-S (1.6): 28 s on 32 vCPUs (AMD EPYC 9755).", "r²SCAN+rVV10 relaxations of the surfaces that products leave behind, in our DFT code, with other functionals' single points, 2 runs (63 to 64 atoms): 221 to 539 s each on 32 vCPUs (AMD EPYC).", "basin hopping on the learned potentials PET-MAD-XS and PET-MAD-S (1.6), 2 runs (66 atoms): 591 to 762 s each on 16 vCPUs (AMD EPYC).", "r²SCAN+rVV10 relaxations of a coverage's candidates in our DFT code, with other functionals' single points (66 atoms): 1,126 s on 32 vCPUs (AMD EPYC).", "relaxations with a learned potential, and not DFT (66 atoms): 1 s on one shared H100."]}